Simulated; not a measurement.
{"formula": "Na5InCl8", "space_group": "Cmmm", "property": "refractive index and optical absorption", "method": {"name": "r²SCAN+rVV10 by independent particles, moved to HSE06's gap, without excitons, local fields, phonons or spin–orbit coupling", "program": "dft", "known_error": "In our tests on 54 crystals with direct gaps over 1.2 eV, it missed the refractive index measured below the gap by 3% on average, while Abbe numbers were about a quarter too high, and absorption near the edge was often only half the measured."}, "notes": ["The onsets rest on HSE06's gap, which is too narrow in such halides, and leave out excitons, which lower a real edge and so take back part of that error. In our tests on five, that gap lay from 1.5 eV under the measured edge of absorption to 0.3 above it.", "The remaining notes are on the crystal's structure and ground state.", "The gap of a halide in r²SCAN+rVV10 is typically 25 to 35% too narrow, by our tests."], "structure": {"cell": {"a": 7.794, "b": 11.107, "c": 7.891}, "sites": [["Na", "2a", 0, 0, 0], ["Na", "8m", 0.25, 0.25, 0.2402], ["In", "2d", 0, 0, 0.5], ["Cl", "4i", 0, 0.2452, 0], ["Cl", "4j", 0, 0.2312, 0.5], ["Cl", "8o", 0.2291, 0, 0.2743]], "relaxed_in": "r²SCAN+rVV10", "starting_structure": "a calculated one, made by putting other elements into a structure from the Materials Project or the Crystallography Open Database and relaxing it with the learned potential PET-OMat"}, "values": {"refractive_index_at_long_wavelengths": 1.63, "electronic_permittivity": 2.66, "refractive_index_at_589_nm": 1.65, "refractive_index_at_589_nm_by_polarisation": {"along a": 1.65, "along b": 1.65, "along c": 1.66}, "birefringence_at_long_wavelengths": 0.008, "birefringence_at_589_nm": 0.008, "abbe_number": 43, "onset_of_direct_absorption_at_1_per_μm_eV": 5.32, "onset_above_band_gap_eV": 0.14, "onset_of_direct_absorption_at_10_per_μm_eV": 5.7, "direct_absorption_at_589_nm_per_μm": 0, "efficiency_of_an_ideal_solar_cell_0.5_μm_thick_by_direct_absorption_percent": 0.0}, "ground_state": {"method": "r²SCAN+rVV10", "program": "dft", "energy_above_hull_meV_per_atom": 3, "magnetic_order": "none"}, "notes_on_the_results": {"notes": ["Every transition is moved up by 0.84 eV, which makes the least direct gap 5.25 eV, as in HSE06. The band gap in HSE06 is 5.18 eV, and without phonons nothing is absorbed between the two.", "The transition across r²SCAN+rVV10's least direct gap, at Γ, is weak: its Kane energy 2|p|²/m is 0.53 eV, as a mean over polarisations (1.6 along a, 0.00 along b and 0.00 along c). The first transition at that point whose mean Kane energy is 1 eV or more lies 2.27 eV higher.", "Some polarisation reaches 1 per μm at 5.26 eV, and at 5.41 eV all of them do, a spread of 0.15 eV. By axis, it is first reached at 5.26 eV along a, 5.34 eV along b and 5.41 eV along c.", "Up to 12 eV, the mean ε₂, smoothed by 0.1 eV, has peaks of 0.78 at 6.6 eV, 3.5 at 8.0 eV and 3.6 at 9.4 eV."]}, "run_times": {"this_property": ["HSE06 single point with band energies (14 atoms, 3×3×3 k-mesh, bands at 6 k-points): 11 s on 16 vCPUs (AMD EPYC).", "r²SCAN+rVV10 single point with independent-particle optics (14 atoms, 48 k-points, 120 bands, k·p interpolation between the k-points): 59 s on 4 vCPUs (Intel Xeon).", "r²SCAN+rVV10 single point with independent-particle optics (14 atoms, 48 k-points, 1 k-point for the optics, 32 empty bands): 23 s on 4 vCPUs (Intel Xeon).", "Together these used 8.4 vCPU-minutes."]}}